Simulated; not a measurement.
{"formula": "K2NaSbCl6", "space_group": "P2_1/c", "property": "spin–orbit splittings at the band edges", "method": {"name": "r²SCAN with spin–orbit coupling", "program": "dft", "known_error": "In our tests on 11 semiconductors with no atom heavier than tellurium, r²SCAN's split-off energies were typically 5% under the measured ones (in Carrier and Wei, arXiv:cond-mat/0403409), while its gaps are usually too narrow, and its spin splittings have had only one test against measurement (Sakano et al., arXiv:1205.3005)."}, "notes": ["The bands, and so the gap, were made self-consistent with spin–orbit coupling, with no atom moved.", "The crystal has an inversion, which with time reversal keeps every level twofold, so no band's spins are split.", "Coordinates of k are in the reciprocal axes of the conventional cell.", "The remaining notes are on the crystal's structure and ground state.", "The gap of a halide in r²SCAN+rVV10 is typically 25 to 35% too narrow, by our tests.", "With spin–orbit coupling a gap in r²SCAN+rVV10 is usually too narrow, so it needn't be nearer the real one than the gap without."], "caution": "The crystal's structure or ground state is in some doubt; see the notes after the results.", "structure": {"cell": {"a": 7.071, "b": 7.582, "c": 12.541, "beta": 124.98}, "sites": [["K", "4e", 0.2787, 0.0826, 0.7492], ["Na", "2a", 0, 0, 0], ["Sb", "2d", 0.5, 0, 0.5], ["Cl", "4e", 0.1457, 0.0272, 0.2531], ["Cl", "4e", 0.2443, 0.688, 0.0521], ["Cl", "4e", 0.3716, 0.2013, 0.053]], "relaxed_in": "r²SCAN+rVV10", "starting_structure": "a calculated one from the Open Quantum Materials Database"}, "values": {"r²SCAN_gap_without_the_coupling_eV": 3.66, "r²SCAN_gap_with_the_coupling_eV": 3.48, "valence_top_at": "near k = (0, 0.25, 0)", "conduction_bottom_at": "zone-boundary point k = (0.5, 0, −1)", "valence_spin_splitting_meV": 0, "valence_spin_splitting_coefficient_α_eV_Å": 0, "conduction_spin_splitting_meV": 0, "conduction_spin_splitting_coefficient_α_eV_Å": 0}, "ground_state": {"method": "r²SCAN+rVV10", "program": "dft", "energy_above_hull_meV_per_atom": 14, "magnetic_order": "none"}, "notes_on_the_results": {"notes": ["Without the coupling, neither edge is a threefold level that lies clear of the other bands, so no split-off energy is given.", "The remaining notes are on the crystal's structure and ground state.", "Learned potentials relaxed some other structures of this formula and put them higher, and DFT didn't calculate them, so one may still be lower."]}, "run_times": {"this_property": ["r²SCAN single point (20 atoms, 24 k-points): 22 s on 4 vCPUs (Intel Xeon).", "r²SCAN single point (20 atoms, 72 k-points): 9 s on 16 vCPUs (AMD EPYC).", "r²SCAN single point with band energies, 3 runs (20 atoms, 24 k-points): from 7 s (bands at 20 k-points) to 11 s (bands at 54 k-points) on 16 vCPUs (AMD EPYC), summing to 26 s.", "r²SCAN+SOC single point with band energies (20 atoms, 24 k-points, with a search for the band edges over many further k-points): 23 s on 16 vCPUs (AMD EPYC).", "Together these used 17 vCPU-minutes."]}}